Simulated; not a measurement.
{"formula": "Ba3ThSe7", "space_group": "Imm2", "property": "relaxed structure and ground state", "method": {"name": "PBE0", "program": "dft", "in_general": "The crystal is relaxed with density functional theory in a plane-wave PAW code, using PBE0, a hybrid functional with a quarter of exact exchange, with spin. DFT starts from a learned potential's guess (PET-MAD or PET-OMat) where that lies near the starting structure, and from the starting structure too where the guess goes far. A few collinear magnetic orders are tried wherever a moment survives, and the relaxation keeps the starting symmetry unless such an order lowers it. All this is at 0 K, for perfectly ordered crystals, without zero-point energy, spin–orbit coupling, a Hubbard U or long-range dispersion forces. Here r²SCAN relaxes each crystal first and searches its magnetic orders. PBE0 then relaxes it again on a coarser k-mesh, and its energy is corrected to the usual mesh by the change that r²SCAN shows between the two. In HSE06, where we tested it, that leaves an error of about 2 meV per atom in an insulator, and up to 20 in a metal. Where both functionals give a crystal no moments and a gap of over 0.15 eV, and r²SCAN shows that the coarser mesh displaces its structure, that is corrected in the same way.", "caveats": ["Here k is in the reciprocal axes of the conventional cell. PBE0 is meant for wide gaps. In our tests, those that it put under 5 eV were 0.5 eV too wide on average, though ZnO's and AgCl's were a little too narrow."]}, "notes": ["Thorium has no stable isotope, so this crystal is radioactive."], "values": {"volume_Å3_per_atom": 31.95, "density_g_per_cm3": 5.65, "formation_energy_eV_per_atom": -1.881, "band_gap_eV": 2.56, "least_direct_gap_eV": 2.58, "magnetic_order": "none"}, "structure": {"cell": {"a": 5.841, "b": 12.538, "c": 9.599}, "sites": [["Ba", "2a", 0, 0, 0], ["Ba", "4d", 0, 0.2606, 0.2913], ["Th", "2b", 0, 0.5, 0.9071], ["Se", "2a", 0, 0, 0.3465], ["Se", "4c", 0.2975, 0, 0.6977], ["Se", "4d", 0, 0.2675, 0.9487], ["Se", "4d", 0, 0.4058, 0.6129]], "relaxed_in": "PBE0", "starting_structure": "a calculated one from the Materials Project", "before_relaxation": {"space_group": "Imm2", "cell": {"a": 5.867, "b": 12.618, "c": 9.625}, "sites": [["Ba", "2a", 0, 0, 0], ["Ba", "4d", 0, 0.2606, 0.2925], ["Th", "2b", 0, 0.5, 0.9085], ["Se", "2a", 0, 0, 0.35], ["Se", "4c", 0.2969, 0, 0.6985], ["Se", "4d", 0, 0.268, 0.9487], ["Se", "4d", 0, 0.4057, 0.614]]}}, "notes_on_the_results": {"notes": ["Relaxed Ba₃ThSe₇: space group Imm2, 11 atoms in the primitive cell, 31.95 Å³ per atom, 5.65 g/cm³", "Neighbours: Ba1 has 9 Se (5 at 3.33, 2 at 3.38 and 2 at 3.39 Å). Ba2 has 9 Se at 3.29 to 3.98 Å. Th has 8 Se at 2.94 to 3.06 Å. Se1 has 2 Th at 2.98 Å (157° apart) and 3 Ba (2 at 3.31 and 1 at 3.33 Å). Se2 has 1 Se at 2.37 Å, 1 Th at 3.03 Å and 3 Ba (2 at 3.35 and 1 at 3.38 Å). Se3 has 1 Th at 2.94 Å and 4 Ba (1 at 3.29, 2 at 3.31 and 1 at 3.39 Å). Se4 has 1 Se at 2.36 Å, 1 Th at 3.06 Å and 5 Ba (2 at 3.33, 1 at 3.58 and 2 at 3.98 Å).", "Formation energy: −1.881 eV per atom, from bcc Ba (space group Im-3m), fcc Th (space group Fm-3m) and trigonal Se (space group P3_121).", "Magnetism: no moments.", "r²SCAN had relaxed the crystal to 32.15 Å³ per atom.", "Band gap (PBE0): 2.56 eV, indirect, from a point near k = (0.51, 0, 0) to the zone-boundary point k = (0.5, 0.5, 0). At their nearest, the two edges' k-points lie 0.25 Å⁻¹ apart. The least direct gap is 2.58 eV, at a point near k = (0.51, 0, 0). On this structure r²SCAN's gap is 1.31 eV, and its least direct gap is 1.32 eV. Here k is in the reciprocal axes of the conventional cell. PBE0 is meant for wide gaps. In our tests, those that it put under 5 eV were 0.5 eV too wide on average, though ZnO's and AgCl's were a little too narrow."]}, "run_times": {"this_calculation": ["r²SCAN single point, 4 runs (11 atoms): from 8 s (24 k-points) to 26 s (192 k-points) on 4 vCPUs (AMD EPYC), summing to 70 s.", "r²SCAN relaxation (11 atoms, 32 k-points, 6 steps): 17 s on 4 vCPUs (AMD EPYC).", "PBE0 relaxation (11 atoms, 24 k-points, 6 steps): 68 s on 16 vCPUs (AMD EPYC).", "r²SCAN single point with band energies, 2 runs (11 atoms, 32 k-points): 19 s (bands at 28 k-points) and 23 s (bands at 55 k-points) on 4 vCPUs (AMD EPYC).", "PBE0 single point with band energies (11 atoms, 45 k-points, bands at 4 k-points): 64 s on 16 vCPUs (AMD EPYC).", "Together these used 44 vCPU-minutes."]}}